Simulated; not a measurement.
{"material": "amorphous SiO₂/largely crystalline HfO₂ with an oxide layer of 75% Mg and 25% Sr", "family": "dipole layers between amorphous silica and largely crystalline hafnia", "design": {"dopant": "Sr", "codopant": "Mg", "share": 75}, "added_cations_1e14_per_cm2": {"Mg": 5.44, "Sr": 1.81}, "method": "Learned potentials made this structure. NEP89 quenched the two films, and PET-MAD relaxed them, and then, with every mass set to 25 u, melted the middle of the stack at 5000 K, held it at 3200 K for 4.5 ps, cooled it to 1400 K in 9 ps and then to 100 K, and relaxed it. r²SCAN at 500 eV (PAW, Γ point, dipole correction) then relaxed it for up to 12 steps, towards 0.12 eV/Å. Atoms tagged 0 stayed where the potentials put them, and those tagged 2 moved as one body. The undoped stacks' and crystalline oxides' values were calculated beforehand in the DFT code, with the same PAW files. A threshold shift is the vacuum step of a blank, which is the same stack with a layer of HfO₂, less this stack's.", "check_against_measurements": "This method missed its check: for six elements, differences between mean shifts were 0.32 V off, where 0.25 was allowed and predicting no change gives 0.44. That supports a large change's direction, and not its size. The other quantities are unchecked. Measured with Sr alone, in other stacks: the most negative of five caps of unknown dose (Kirsch et al., Applied Physics Letters, 2008), whose shifts were 0.25 to 0.6 V in size (Sivasubramani et al., VLSI Symposium 2007).", "limits": "There is no silicon channel, gate metal or fixed charge, and the layer was put at the interface by hand. The potentials have no explicit long-range electrostatics. PET-MAD's energies favour large dipoles more than r²SCAN's do, so it probably exaggerates differences between layers. The slab's free faces can set its gap. The melt's height is fixed by an assumed volume for each oxide, which the added thickness mostly repeats.", "note": "This is one small glass. Its step scatters from glass to glass by 0.6 to 1.2 V, depending on the layer, so only the mean of many is a prediction. A state's shares are as the DFT code divides it among the atoms, and another division would give other shares.", "zero_of_the_shifts": "The blank only adds HfO₂ to HfO₂, which should shift nothing, yet its vacuum step lies 0.26 ± 0.05 V from that of the stack with no layer, for an unknown cause. So the zero of these shifts is unsure by about that much, and those from the blank were mostly more negative than the measured ones.", "threshold_shift_of_all_cells_V": {"mean": -0.595, "standard_error": 0.08, "cells": 128, "mean_from_the_stack_with_no_layer": -0.33}, "r2SCAN": {"vacuum_step_hafnia_less_silica_eV": -1.442, "slab_gap_eV": 3.755, "highest_filled_state_shares": {"O": 0.94, "Si": 0.05, "Hf": 0.0, "Sr": 0.01, "Mg": 0.0}, "lowest_empty_state_shares": {"O": 0.4, "Si": 0.0, "Hf": 0.6, "Sr": 0.0, "Mg": 0.0}, "threshold_shift_V": -0.18, "largest_force_left_eV_per_angstrom": 0.09, "dopants": {"Mg": {"effective_coordination_number": 4.18, "oxygen_bond_angstrom": 2.006, "share_of_its_oxygens_on_Si": 0.57, "share_of_its_oxygens_on_Hf": 0.61}, "Sr": {"effective_coordination_number": 4.67, "oxygen_bond_angstrom": 2.506, "share_of_its_oxygens_on_Si": 0.89, "share_of_its_oxygens_on_Hf": 0.22}}, "Si_O_Si_bridges": 38, "oxygens_on_one_Si": 19, "O_O_bonds": 0}, "structure_from_the_learned_potentials": {"cell_angstrom": [10.5, 10.5, 28.0], "elements": "O Si O Si O O O Si Si Si Si O O O O O O O Si O O O O O O O O Si Si O O O Si Si Si Si O O O O O Si O Si Si O O Si O O O Si Si Si O O Si O O O O O O O O O O Si Si O O Si O O O O Hf O Hf O Hf O O O O O O O Hf O O O O Hf O Hf Hf Hf Hf Hf O O O O O O O O Hf Hf O O O O O O O O Hf Hf O O Hf O Hf O O Hf O Hf O Hf O O Hf O Hf O Hf Hf O Hf O O O O Sr Mg O O O O Mg O Mg Sr Mg O Mg Mg", "tags": "1110001101110111100011001101110100101100111100011110000000010000010000011221121111111212211212212211222212111121112221121222222221121121221211221111111111111111", "positions_angstrom": [[8.713, 7.395, 12.187], [4.679, 3.596, 12.986], [6.498, 2.795, 9.619], [8.991, 2.382, 6.375], [5.299, 9.043, 7.275], [9.316, 6.219, 5.289], [3.634, 2.543, 12.335], [8.275, 1.778, 11.752], [4.609, 7.704, 7.858], [0.717, 4.668, 15.307], [6.803, 3.92, 10.73], [1.625, 9.491, 9.092], [9.418, 9.768, 7.637], [1.006, 2.955, 11.974], [6.898, 5.477, 9.948], [1.625, 6.026, 15.404], [4.329, 5.229, 9.56], [3.86, 3.095, 8.163], [1.38, 1.75, 6.734], [6.755, 5.609, 5.282], [10.051, 4.561, 14.257], [4.838, 7.693, 9.46], [10.026, 8.776, 5.288], [5.055, 3.831, 6.023], [4.809, 6.798, 11.82], [8.555, 1.243, 10.204], [8.08, 2.36, 7.729], [5.142, 6.342, 10.363], [9.828, 7.052, 11.128], [9.113, 1.5, 13.141], [10.437, 7.407, 7.487], [6.818, 1.161, 12.09], [5.292, 5.45, 5.956], [2.692, 6.386, 6.306], [2.345, 0.373, 9.188], [8.342, 5.941, 8.915], [2.568, 10.118, 15.488], [9.475, 5.675, 10.037], [0.071, 2.704, 6.648], [8.96, 0.892, 5.671], [1.981, 4.235, 9.72], [2.201, 1.871, 12.005], [0.743, 6.475, 11.613], [1.706, 9.96, 14.02], [9.948, 10.167, 6.139], [8.339, 5.241, 7.474], [8.464, 3.611, 5.456], [7.461, 1.599, 9.015], [8.154, 3.437, 11.509], [1.698, 0.931, 13.298], [5.621, 4.163, 11.773], [4.161, 2.634, 6.641], [5.199, 0.071, 7.79], [8.218, 5.172, 5.855], [0.951, 0.298, 6.136], [2.693, 2.35, 5.969], [10.4, 7.28, 5.856], [2.547, 5.174, 7.4], [3.906, 0.121, 8.768], [10.124, 8.282, 10.047], [8.208, 7.57, 8.756], [5.4, 6.366, 7.322], [3.919, 6.022, 5.272], [6.625, 0.3, 8.497], [1.715, 1.569, 8.298], [2.373, 0.886, 10.753], [4.995, 1.237, 6.663], [9.597, 8.398, 8.487], [3.162, 4.442, 8.727], [3.12, 7.67, 7.2], [1.366, 6.71, 5.455], [3.952, 0.481, 15.664], [5.651, 4.34, 16.944], [1.813, 9.657, 22.724], [1.814, 6.159, 22.728], [7.355, 1.389, 15.802], [4.213, 4.411, 18.596], [1.811, 2.656, 22.724], [7.048, 9.882, 16.824], [0.18, 6.224, 19.074], [4.124, 0.97, 18.65], [2.981, 6.128, 18.913], [0.117, 1.24, 16.802], [5.5, 6.154, 19.041], [9.113, 9.868, 16.97], [4.218, 4.409, 20.714], [7.305, 8.144, 17.803], [9.468, 4.414, 20.713], [2.964, 7.908, 22.299], [4.979, 9.623, 19.139], [10.464, 9.66, 18.996], [9.471, 7.907, 20.715], [5.455, 2.584, 18.969], [2.96, 0.907, 22.296], [6.739, 0.91, 20.911], [1.594, 6.339, 17.461], [0.378, 9.657, 21.194], [5.629, 6.158, 21.198], [4.176, 7.797, 18.563], [9.235, 7.833, 18.479], [9.464, 0.913, 20.712], [1.493, 4.409, 20.91], [9.504, 9.661, 22.662], [9.502, 2.661, 22.664], [8.316, 5.904, 18.068], [9.506, 6.159, 22.67], [7.503, 9.659, 14.649], [0.035, 7.724, 17.01], [0.917, 9.68, 16.993], [9.534, 4.413, 18.605], [6.743, 4.41, 20.908], [0.267, 2.656, 19.021], [8.412, 2.912, 18.107], [4.979, 10.476, 16.826], [4.214, 0.908, 20.714], [7.065, 6.158, 22.727], [4.255, 9.66, 22.672], [0.292, 4.545, 16.994], [6.476, 0.993, 14.012], [8.21, 0.909, 22.296], [2.285, 0.509, 17.937], [4.255, 6.156, 22.667], [8.214, 7.908, 22.298], [1.498, 7.908, 20.908], [2.96, 4.406, 22.298], [7.062, 2.661, 22.725], [6.745, 7.907, 20.91], [5.625, 2.66, 21.198], [7.064, 9.657, 22.725], [9.319, 1.031, 18.467], [4.822, 7.307, 16.721], [5.626, 9.658, 21.199], [7.063, 6.676, 15.157], [7.357, 0.592, 18.335], [0.375, 2.659, 21.195], [1.444, 3.183, 15.23], [8.212, 4.409, 22.298], [1.489, 0.908, 20.907], [1.706, 2.558, 17.302], [0.377, 6.16, 21.198], [2.984, 2.738, 18.888], [6.549, 6.266, 16.946], [4.22, 7.914, 20.717], [4.252, 2.658, 22.666], [2.347, 8.795, 13.177], [2.401, 8.269, 17.607], [2.359, 8.144, 10.844], [7.963, 7.779, 13.892], [4.684, 0.232, 14.26], [5.589, 2.832, 14.118], [3.646, 1.975, 16.24], [3.968, 4.718, 13.878], [0.719, 4.608, 10.993], [0.307, 9.73, 14.832], [4.19, 3.799, 15.595], [3.854, 7.06, 14.187], [9.204, 0.318, 15.09], [2.904, 4.443, 17.047], [6.707, 2.558, 17.372], [0.096, 2.767, 13.667]]}, "structure_after_r2SCAN": {"cell_angstrom": [10.5, 10.5, 28.0], "elements": "O Si O Si O O O Si Si Si Si O O O O O O O Si O O O O O O O O Si Si O O O Si Si Si Si O O O O O Si O Si Si O O Si O O O Si Si Si O O Si O O O O O O O O O O Si Si O O Si O O O O Hf O Hf O Hf O O O O O O O Hf O O O O Hf O Hf Hf Hf Hf Hf O O O O O O O O Hf Hf O O O O O O O O Hf Hf O O Hf O Hf O O Hf O Hf O Hf O O Hf O Hf O Hf Hf O Hf O O O O Sr Mg O O O O Mg O Mg Sr Mg O Mg Mg", "tags": "1110001101110111100011001101110100101100111100011110000000010000010000011221121111111212211212212211222212111121112221121222222221121121221211221111111111111111", "positions_angstrom": [[8.606, 7.313, 12.023], [4.476, 3.427, 12.736], [6.478, 2.785, 9.542], [8.991, 2.382, 6.375], [5.299, 9.043, 7.275], [9.316, 6.219, 5.289], [3.499, 2.359, 12.001], [8.191, 1.698, 11.656], [4.609, 7.704, 7.858], [0.511, 4.501, 14.939], [6.761, 3.874, 10.682], [1.586, 9.398, 8.749], [9.418, 9.768, 7.637], [0.856, 2.71, 11.704], [6.879, 5.464, 9.929], [1.428, 5.845, 15.078], [4.323, 5.266, 9.543], [3.86, 3.095, 8.163], [1.38, 1.75, 6.734], [6.755, 5.609, 5.282], [9.965, 4.357, 13.77], [4.842, 7.694, 9.46], [10.026, 8.776, 5.288], [5.055, 3.831, 6.023], [5.053, 6.768, 11.824], [8.563, 1.211, 10.131], [8.08, 2.36, 7.729], [5.219, 6.331, 10.33], [9.819, 6.979, 11.093], [9.002, 1.299, 13.006], [10.437, 7.407, 7.487], [6.703, 1.101, 11.881], [5.292, 5.45, 5.956], [2.692, 6.386, 6.306], [2.299, 0.257, 9.046], [8.342, 5.941, 8.915], [2.346, 9.828, 15.197], [9.475, 5.625, 10.001], [0.071, 2.704, 6.648], [8.96, 0.892, 5.671], [1.985, 4.305, 9.74], [2.059, 1.653, 11.794], [0.718, 6.402, 11.595], [1.485, 9.753, 13.73], [9.948, 10.167, 6.139], [8.339, 5.241, 7.474], [8.464, 3.611, 5.456], [7.455, 1.591, 8.98], [8.083, 3.367, 11.482], [1.543, 0.786, 13.137], [5.517, 4.055, 11.651], [4.161, 2.634, 6.641], [5.199, 0.071, 7.79], [8.218, 5.172, 5.855], [0.951, 0.298, 6.136], [2.693, 2.35, 5.969], [10.4, 7.28, 5.856], [2.547, 5.174, 7.4], [3.906, 0.121, 8.768], [10.173, 8.234, 10.032], [8.208, 7.57, 8.756], [5.4, 6.366, 7.322], [3.919, 6.022, 5.272], [6.625, 0.3, 8.497], [1.715, 1.569, 8.298], [2.203, 0.536, 10.659], [4.995, 1.237, 6.663], [9.597, 8.398, 8.487], [3.162, 4.442, 8.727], [3.12, 7.67, 7.2], [1.366, 6.71, 5.455], [3.688, 0.256, 15.326], [5.349, 4.122, 16.604], [1.555, 9.42, 22.362], [1.556, 5.923, 22.367], [7.117, 1.176, 15.483], [3.944, 4.184, 18.255], [1.553, 2.42, 22.363], [6.792, 9.64, 16.499], [-0.074, 5.978, 18.726], [3.877, 0.74, 18.299], [2.728, 5.91, 18.577], [-0.131, 1.011, 16.442], [5.241, 5.929, 18.686], [8.848, 9.652, 16.615], [3.96, 4.173, 20.353], [7.066, 7.908, 17.467], [9.21, 4.178, 20.352], [2.706, 7.671, 21.938], [4.744, 9.389, 18.769], [10.207, 9.431, 18.641], [9.213, 7.67, 20.353], [5.206, 2.35, 18.609], [2.702, 0.671, 21.935], [6.481, 0.673, 20.55], [1.333, 6.117, 17.135], [0.12, 9.421, 20.833], [5.371, 5.922, 20.837], [3.915, 7.576, 18.212], [8.975, 7.591, 18.142], [9.207, 0.677, 20.35], [1.235, 4.173, 20.548], [9.246, 9.425, 22.301], [9.244, 2.425, 22.303], [8.045, 5.67, 17.745], [9.248, 5.922, 22.309], [7.165, 9.438, 14.339], [-0.231, 7.501, 16.675], [0.663, 9.439, 16.661], [9.274, 4.184, 18.231], [6.485, 4.174, 20.547], [0.016, 2.444, 18.654], [8.159, 2.685, 17.735], [4.742, 10.276, 16.47], [3.956, 0.672, 20.353], [6.807, 5.922, 22.366], [3.997, 9.423, 22.311], [-0.039, 4.4, 16.574], [6.198, 0.791, 13.741], [7.952, 0.673, 21.935], [2.035, 0.272, 17.604], [3.997, 5.92, 22.306], [7.956, 7.672, 21.937], [1.24, 7.672, 20.547], [2.703, 4.17, 21.937], [6.804, 2.424, 22.364], [6.487, 7.671, 20.549], [5.367, 2.424, 20.837], [6.806, 9.421, 22.363], [9.049, 0.8, 18.112], [4.594, 7.125, 16.379], [5.368, 9.421, 20.838], [6.805, 6.413, 14.843], [7.107, 0.36, 18.003], [0.117, 2.423, 20.834], [1.25, 3.011, 14.946], [7.954, 4.173, 21.936], [1.231, 0.672, 20.546], [1.443, 2.309, 16.987], [0.119, 5.923, 20.837], [2.738, 2.496, 18.554], [6.296, 6.023, 16.623], [3.962, 7.678, 20.356], [3.994, 2.422, 22.305], [2.149, 8.643, 12.841], [2.145, 8.038, 17.27], [2.245, 8.017, 10.53], [7.529, 7.586, 13.545], [4.391, 0.033, 13.905], [5.299, 2.632, 13.907], [3.354, 1.738, 15.906], [3.678, 4.536, 13.565], [0.658, 4.517, 11.007], [0.074, 9.514, 14.501], [3.842, 3.584, 15.276], [3.624, 6.902, 13.925], [8.963, 0.124, 14.768], [2.594, 4.219, 16.758], [6.446, 2.358, 17.003], [0.022, 2.491, 13.432]]}, "run_times": ["melt and quench of 2 cells with the learned potential PET-MAD, 64 runs (160 atoms): 2,382 to 5,599 s each on 4 vCPUs (AMD EPYC, Intel Xeon).", "r²SCAN relaxation, 128 runs (160 atoms): 110 to 929 s each on 16 vCPUs (AMD EPYC, Intel Xeon).", "HSE06 single point, 4 runs (160 atoms): 426 to 671 s each on 16 vCPUs (AMD EPYC)."]}